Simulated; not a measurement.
{"film": "amorphous In–Ga oxide (In:Ga = 2:1)", "defect": "none", "method": "Plane-wave PAW DFT in VASP 6.6.1, with the potentials In_d, Ga_d_GW, Zn, O and H, at 450 eV, in a periodic amorphous cell of about 72 metal atoms, made self-consistent at the one k-point (¼, ¼, ¼). Each run begins with a rough one in PBEsol, which in a charged cell gives a BRMIX warning, as it starts from neutral atoms. Every run is a single point at a structure that r²SCAN relaxed in our DFT code, in a cell that a learned potential had quenched. r²SCAN and LAK are meta-GGAs, and HSE06 is a screened hybrid. A quadrupole coupling, as NMR sees it, is C_Q = eQV_zz/h, where V_zz is the largest principal value in size of the electric field gradient at the nucleus, with the atoms at rest and no spin. η is that tensor's asymmetry, from 0 to 1, and near 1 the sign of C_Q means little. Q is 2.85783 for ²H, −25.58 for ¹⁷O, 772 for ¹¹⁵In, 107 for ⁷¹Ga and 122 for ⁶⁷Zn, in mb (Pyykkö, Mol. Phys. 116, 1328, 2018), the last good to 8%. The cores are frozen, so their polarisation is left out. Semicore r²SCAN frees the s and p shells under the metals' d shells, with their _sv_GW potentials at 520 eV. In, Ga and Zn count as bonded to O within 2.65, 2.35 and 2.5 Å, and to H within 2.45, 2.2 and 2.25, and H to O within 1.3.", "film's_making": "The film is modelled by 8 cubic, periodic and stoichiometric cells of 180 atoms, with no surface and no hydrogen of their own. A learned potential cooled each from a melt, at 10 K/ps from 1,900 to 700 K, at no pressure. r²SCAN relaxed the cells to zero pressure, though a cube keeps a shear stress of about 1 GPa, and aged them: it put a vacancy (neutral, and +2) or a proton at each O, or a hydride beside each metal atom, relaxed, undid that and relaxed again, and kept any form that was over 0.04 eV lower with no O–O or metal–metal bond. A wider search can still find lower ones. A sputtered or ALD film isn't made so, and its structure may differ.", "known_errors": "Against PySCF's r²SCAN with all electrons in 11 small molecules, the gradients at In, Ga and Zn were on average 10 to 12% too small with the usual potentials, and 2 to 4% with semicore ones, which free the next s and p shells. With either they were about 4% too small at O, and 3% too large at H. In four cells of amorphous InGaZnO₄, semicore potentials raised In's by 10%, Ga's by 9% and Zn's by 4%. No value here is corrected for that. In five defects' cells with the usual potentials, a cutoff of 600 eV or four k-points moved an element's in r²SCAN by under 1% on average. No larger cell was tried, and no second code has repeated a film.", "lab_check": "Against seven measured couplings of Zn, Ga and O in crystalline oxides and hydroxides, r²SCAN's median miss was 20%, which misses our bar of 15%, LAK's 20% and HSE06's 18%. r²SCAN's were 20 to 26% too small at three Ga, 43% at the one Zn, and up to 17% too large at three O. With semicore potentials, which we tried afterwards, its median miss was 18%. We found none at In or H, or in a film.", "series": "Quadrupole couplings: perfect cells of amorphous In–Ga oxide (In:Ga = 2:1)", "cell": {"name": "cell 1", "atoms": "In48 Ga24 O108", "side_Å": 13.25, "film's_density_g/cm³": 6.44}, "¹¹⁵In": {"columns": "the atom (and its neighbours), its shortest and longest bonds in Å, C_Q in MHz in r²SCAN, LAK, HSE06 and semicore r²SCAN, and η in r²SCAN", "rows": ["0 (6 O) 2.10 2.43 -263 -262 -278 -282 0.29", "1 (6 O) 2.11 2.34 -93 -92 -97 -98 0.82", "2 (6 O) 2.10 2.39 -144 -141 -153 -157 0.48", "3 (6 O) 2.14 2.55 -154 -152 -163 -167 0.79", "4 (5 O) 2.12 2.25 -223 -219 -236 249 0.97", "5 (6 O) 2.12 2.45 253 253 263 266 0.29", "6 (5 O) 2.09 2.27 241 237 256 262 0.66", "7 (6 O) 2.10 2.43 -169 -168 -179 -183 0.68", "8 (6 O) 2.07 2.62 266 264 278 294 0.54", "9 (5 O) 2.03 2.45 183 182 193 186 0.40", "10 (5 O) 2.08 2.21 230 228 241 255 0.64", "11 (6 O) 2.10 2.42 220 218 228 262 0.44", "12 (4 O) 2.04 2.07 105 104 -113 120 0.97", "13 (6 O) 2.13 2.44 190 187 200 214 0.85", "14 (6 O) 2.13 2.55 183 181 192 200 0.04", "15 (6 O) 2.09 2.34 -150 -149 -157 -155 0.80", "16 (6 O) 2.08 2.31 -128 -127 -136 -138 0.74", "17 (5 O) 2.02 2.26 121 121 126 129 0.69", "18 (5 O) 2.03 2.46 202 202 213 209 0.74", "19 (6 O) 2.08 2.27 -186 -185 196 194 1.00", "20 (4 O) 2.02 2.21 -376 -374 -398 -403 0.61", "21 (5 O) 2.08 2.33 -219 -217 -230 -232 0.54", "22 (6 O) 2.09 2.49 224 223 236 247 0.82", "23 (6 O) 2.10 2.24 113 111 120 -127 0.92", "24 (6 O) 2.16 2.31 -93 -93 -97 -113 0.64", "25 (7 O) 2.12 2.45 130 129 136 129 0.74", "26 (6 O) 2.08 2.42 336 334 354 375 0.17", "27 (5 O) 2.04 2.24 218 215 229 234 0.58", "28 (5 O) 2.08 2.29 -196 -195 -207 -222 0.75", "29 (5 O) 2.07 2.43 -209 -208 -221 -218 0.69", "30 (5 O) 2.08 2.27 196 194 207 216 0.72", "31 (5 O) 2.02 2.22 285 282 298 309 0.31", "32 (6 O) 2.12 2.28 138 137 145 150 0.76", "33 (5 O) 2.08 2.24 195 193 205 212 0.26", "34 (6 O) 2.08 2.51 -202 200 -213 -217 1.00", "35 (5 O) 2.06 2.45 264 260 277 287 0.14", "36 (5 O) 2.04 2.22 118 116 123 -131 0.88", "37 (6 O) 2.11 2.49 -192 -190 -202 -199 0.92", "38 (5 O) 1.99 2.23 210 209 222 212 0.98", "39 (5 O) 2.03 2.39 -191 -191 -199 -196 0.26", "40 (6 O) 2.09 2.47 -243 -241 -257 -260 0.58", "41 (6 O) 2.08 2.33 92 91 97 106 0.22", "42 (6 O) 2.06 2.57 228 225 239 257 0.82", "43 (6 O) 2.12 2.28 -62 -62 -66 -71 0.90", "44 (6 O) 2.06 2.37 -242 -240 -256 -264 0.76", "45 (6 O) 2.09 2.46 278 275 292 307 0.27", "46 (5 O) 2.06 2.27 -269 -269 -285 -295 0.42", "47 (6 O) 2.10 2.47 205 203 216 226 0.73"], "mean_size_of_C_Q_MHz": {"all": {"r²SCAN": 196, "LAK": 195, "HSE06": 207, "semicore r²SCAN": 213}, "the 18 with 5 O": {"r²SCAN": 209, "LAK": 208, "HSE06": 220, "semicore r²SCAN": 225}, "the 27 with 6 O": {"r²SCAN": 187, "LAK": 185, "HSE06": 197, "semicore r²SCAN": 205}}}, "⁷¹Ga": {"columns": "the atom (and its neighbours), its shortest and longest bonds in Å, C_Q in MHz in r²SCAN, LAK, HSE06 and semicore r²SCAN, and η in r²SCAN", "rows": ["48 (4 O) 1.81 1.91 19.3 19.3 19.9 21.5 0.75", "49 (5 O) 1.88 2.22 -22.4 -22.6 -23.3 -24.3 0.71", "50 (4 O) 1.83 1.85 -9.3 -9.2 -9.7 -10.3 0.79", "51 (5 O) 1.83 2.05 13.1 13.3 13.6 14.4 0.90", "52 (5 O) 1.80 2.07 -16.1 -16.3 -16.8 -16.7 0.26", "53 (4 O) 1.81 1.88 16.9 16.9 17.4 18.7 0.70", "54 (4 O) 1.83 1.90 -15.8 -15.8 -16.4 -16.5 0.74", "55 (4 O) 1.83 1.94 19.2 19.4 20.1 21.0 0.56", "56 (4 O) 1.81 1.92 -24.0 -24.0 -25.0 -26.3 0.78", "57 (4 O) 1.83 1.88 -8.9 -9.0 -9.1 -10.2 0.90", "58 (4 O) 1.84 1.91 18.3 18.2 19.0 20.2 0.43", "59 (5 O) 1.83 2.03 6.2 6.6 6.7 7.1 0.88", "60 (4 O) 1.82 1.90 15.9 16.2 16.6 17.3 0.80", "61 (4 O) 1.80 1.89 19.0 19.1 19.8 20.9 0.87", "62 (5 O) 1.92 1.97 21.2 21.4 21.9 23.4 0.32", "63 (5 O) 1.82 2.19 24.3 24.8 25.2 25.9 0.17", "64 (4 O) 1.81 1.91 19.8 19.7 20.6 21.6 0.58", "65 (5 O) 1.83 2.09 -24.9 -25.2 -25.8 -27.3 0.33", "66 (4 O) 1.80 1.89 18.0 18.1 18.6 19.8 0.94", "67 (5 O) 1.86 2.30 -22.1 -22.4 -23.1 -24.2 0.20", "68 (4 O) 1.83 1.92 15.3 15.3 15.9 16.9 0.66", "69 (5 O) 1.87 1.96 12.2 12.3 12.4 13.8 0.38", "70 (4 O) 1.81 1.88 25.7 25.7 26.5 28.3 0.33", "71 (4 O) 1.83 1.86 25.9 25.7 26.7 28.2 0.08"], "mean_size_of_C_Q_MHz": {"all": {"r²SCAN": 18.1, "LAK": 18.2, "HSE06": 18.7, "semicore r²SCAN": 19.8}, "the 15 with 4 O": {"r²SCAN": 18.1, "LAK": 18.1, "HSE06": 18.7, "semicore r²SCAN": 19.9}, "the 9 with 5 O": {"r²SCAN": 18.1, "LAK": 18.3, "HSE06": 18.7, "semicore r²SCAN": 19.7}}}, "¹⁷O": {"columns": "the atom (and its neighbours), its shortest and longest bonds in Å, C_Q in MHz in r²SCAN, LAK, HSE06 and semicore r²SCAN, and η in r²SCAN", "rows": ["72 (In3Ga) 2.11 2.23 1.63 1.59 1.64 1.62 0.49", "73 (In2Ga) 1.86 2.13 5.79 5.36 6.03 5.79 0.42", "74 (In2Ga) 1.86 2.13 4.57 4.27 4.75 4.58 0.40", "75 (In3Ga) 1.90 2.44 -2.63 -2.43 -2.80 -2.62 0.88", "76 (In4) 2.07 2.27 -1.30 -1.16 -1.40 -1.29 0.56", "77 (In3) 2.08 2.10 5.03 4.58 5.34 5.03 0.23", "78 (In3) 2.03 2.12 5.07 4.69 5.35 5.07 0.23", "79 (In4) 2.16 2.27 3.11 2.99 3.20 3.11 0.20", "80 (In2Ga) 1.84 2.15 3.49 3.25 3.59 3.50 0.59", "81 (In2Ga2) 1.94 2.22 -2.20 -2.15 -2.20 -2.20 0.22", "82 (In2Ga) 1.84 2.08 5.51 5.08 5.78 5.50 0.58", "83 (In3Ga) 1.83 2.45 3.04 2.93 3.12 3.04 0.68", "84 (InGa2) 1.84 2.07 5.26 4.90 5.51 5.26 0.31", "85 (In3Ga) 1.84 2.37 -3.46 -3.30 -3.56 -3.46 0.76", "86 (In3) 2.09 2.15 5.03 4.70 5.30 5.03 0.60", "87 (In4) 2.12 2.33 -1.52 1.44 -1.64 -1.52 0.99", "88 (In4) 2.10 2.43 2.55 2.30 2.70 2.54 0.51", "89 (In2Ga2) 1.91 2.26 2.35 2.32 2.33 2.35 0.21", "90 (In4) 2.13 2.24 2.77 2.57 2.95 2.78 0.62", "91 (In3) 2.06 2.23 -2.99 -2.75 -3.19 -2.97 0.69", "92 (In2Ga) 1.91 2.19 4.55 4.27 4.75 4.54 0.39", "93 (In3Ga) 1.94 2.34 2.55 2.39 2.66 2.53 0.31", "94 (In3) 2.08 2.12 4.55 4.19 4.79 4.56 0.52", "95 (InGa2) 1.86 2.15 5.52 5.21 5.72 5.53 0.21", "96 (In4) 2.13 2.28 -2.85 -2.65 -3.00 -2.81 0.58", "97 (In2Ga) 1.80 2.08 4.56 4.11 4.83 4.55 0.30", "98 (InGa2) 1.83 2.19 6.67 6.30 6.87 6.69 0.19", "99 (In2Ga) 1.90 2.04 5.13 4.69 5.41 5.12 0.29", "100 (In4) 2.08 2.28 -2.38 -2.26 -2.48 -2.36 0.46", "101 (In3Ga) 2.05 2.24 -2.01 -1.82 -2.17 -1.98 0.66", "102 (In2Ga) 1.94 2.16 4.51 4.17 4.74 4.51 0.30", "103 (In4) 2.10 2.34 -2.00 -1.89 -2.10 -1.99 0.78", "104 (In2Ga) 1.85 2.12 4.99 4.67 5.19 4.98 0.70", "105 (In2Ga) 1.81 2.15 6.17 5.72 6.43 6.15 0.13", "106 (InGa2) 1.81 2.08 4.86 4.58 4.99 4.86 0.33", "107 (In2Ga) 1.86 2.29 5.81 5.45 6.00 5.82 0.48", "108 (In2Ga) 1.84 2.16 5.38 4.91 5.65 5.38 0.61", "109 (In2Ga) 1.83 2.11 5.37 4.98 5.62 5.38 0.63", "110 (InGa2) 1.84 2.18 3.87 3.61 4.07 3.88 0.54", "111 (In2Ga) 1.84 2.24 4.34 4.06 4.61 4.35 0.68", "112 (In2Ga) 1.83 2.18 5.80 5.42 6.04 5.80 0.15", "113 (In2Ga) 1.85 2.25 -2.45 -2.32 -2.53 -2.46 0.66", "114 (In2Ga) 1.93 2.13 5.43 5.09 5.68 5.42 0.33", "115 (In3) 2.07 2.21 3.90 3.64 4.11 3.89 0.23", "116 (InGa2) 1.85 2.12 6.02 5.65 6.22 6.02 0.40", "117 (In2Ga) 1.84 2.28 4.00 3.75 4.17 4.01 0.31", "118 (InGa2) 1.89 2.18 5.81 5.47 6.01 5.82 0.60", "119 (In2Ga) 1.83 2.30 5.23 4.89 5.46 5.24 0.16", "120 (In2Ga2) 1.88 2.38 -2.07 -2.00 -2.11 -2.08 0.17", "121 (In4) 2.12 2.28 1.54 1.41 1.70 1.54 0.70", "122 (In3Ga) 1.95 2.40 -2.79 -2.67 -2.88 -2.79 0.90", "123 (In3Ga) 1.86 2.55 -3.26 -3.10 -3.35 -3.26 0.64", "124 (In3Ga) 1.82 2.57 4.42 4.15 4.59 4.42 0.48", "125 (InGa2) 1.87 2.24 2.57 2.45 2.66 2.58 0.60", "126 (In3) 2.02 2.39 5.52 5.12 5.81 5.52 0.81", "127 (In4) 2.09 2.28 1.97 1.77 2.15 1.97 0.64", "128 (In2Ga) 1.88 2.16 5.29 4.93 5.53 5.29 0.73", "129 (In2Ga) 1.83 2.13 5.18 4.72 5.48 5.18 0.34", "130 (In3) 2.10 2.12 4.34 3.95 4.64 4.33 0.30", "131 (InGa2) 1.84 2.10 4.32 4.01 4.54 4.34 0.15", "132 (InGa2) 1.83 2.17 5.87 5.54 6.06 5.87 0.66", "133 (In3Ga) 1.87 2.26 -2.93 -2.78 -3.02 -2.94 0.47", "134 (In3Ga) 1.90 2.43 -3.09 -2.97 -3.19 -3.10 0.86", "135 (In2Ga) 1.84 2.19 5.31 4.94 5.55 5.30 0.53", "136 (In3Ga) 1.83 2.49 3.95 3.73 4.11 3.96 0.33", "137 (In4) 2.20 2.27 2.57 2.42 2.70 2.57 0.44", "138 (In4) 2.08 2.55 -1.47 -1.30 -1.63 -1.47 0.82", "139 (In3) 2.02 2.14 3.32 3.08 3.47 3.33 0.22", "140 (In4) 2.07 2.46 -2.74 -2.59 -2.90 -2.72 0.90", "141 (In4) 2.08 2.42 2.94 2.80 3.02 2.92 0.25", "142 (In2Ga) 1.83 2.20 5.34 4.99 5.59 5.35 0.26", "143 (In3Ga) 1.96 2.39 4.07 3.81 4.24 4.06 0.43", "144 (In2Ga) 2.04 2.16 3.86 3.58 4.04 3.87 0.86", "145 (In2Ga) 1.82 2.10 4.06 3.68 4.33 4.06 0.16", "146 (In2Ga2) 1.80 2.30 2.15 -2.01 2.30 2.14 0.98", "147 (In2Ga2) 1.83 2.62 4.22 4.02 4.32 4.23 0.46", "148 (In4) 2.12 2.45 3.19 2.96 3.38 3.18 0.30", "149 (In3) 2.09 2.17 3.80 3.54 4.02 3.79 0.23", "150 (In4) 2.14 2.45 -2.20 -2.03 -2.35 -2.19 0.45", "151 (Ga3) 1.86 1.95 5.32 5.03 5.49 5.32 0.88", "152 (In2Ga) 1.88 2.14 5.52 5.11 5.78 5.52 0.63", "153 (In2Ga) 1.81 2.18 4.95 4.62 5.15 4.97 0.42", "154 (InGa2) 1.85 2.21 5.54 5.19 5.74 5.56 0.29", "155 (In2Ga2) 1.86 2.49 4.04 -3.75 4.26 4.06 0.94", "156 (In2Ga) 1.81 2.12 5.39 4.91 5.69 5.39 0.30", "157 (In2Ga2) 1.89 2.47 -2.32 -2.19 -2.40 -2.33 0.96", "158 (InGa3) 1.96 2.28 -1.87 -1.78 -1.97 -1.86 0.91", "159 (In2Ga) 1.85 2.10 5.43 4.99 5.68 5.42 0.27", "160 (InGa3) 1.83 2.42 -3.32 -3.15 -3.47 -3.34 0.39", "161 (In4) 2.17 2.47 -2.08 -1.94 -2.24 -2.08 0.45", "162 (In2Ga) 1.83 2.22 4.70 4.38 4.95 4.71 0.67", "163 (InGa2) 1.83 2.13 5.81 5.38 6.07 5.82 0.02", "164 (In4) 2.07 2.18 -2.42 -2.40 -2.44 -2.40 0.20", "165 (In4) 2.06 2.34 -1.95 -1.85 -2.09 -1.94 0.70", "166 (In3) 1.99 2.08 5.08 4.64 5.38 5.07 0.20", "167 (In2Ga) 1.80 2.19 5.03 4.63 5.32 5.04 0.23", "168 (In4) 2.13 2.31 -2.74 -2.62 -2.83 -2.73 0.73", "169 (In2Ga) 1.94 2.14 4.08 3.84 4.27 4.09 0.52", "170 (InGa2) 1.81 2.19 -3.85 -3.65 -4.00 -3.85 0.92", "171 (In2Ga2) 1.86 2.39 3.40 3.29 3.44 3.40 0.76", "172 (In2Ga2) 1.91 2.19 3.30 3.19 3.40 3.29 0.73", "173 (In2Ga) 1.83 2.15 5.23 4.87 5.47 5.22 0.43", "174 (In3Ga) 1.82 2.46 2.92 2.73 3.02 2.91 0.43", "175 (In3Ga) 1.87 2.33 2.81 2.68 2.88 2.79 0.14", "176 (In2Ga) 1.81 2.13 5.96 5.57 6.23 5.97 0.44", "177 (In3Ga) 1.94 2.51 -2.73 -2.53 -2.87 -2.73 0.71", "178 (In3Ga) 1.95 2.30 -1.36 -1.20 -1.49 -1.35 0.55", "179 (In2Ga) 1.86 2.10 5.54 5.18 5.76 5.54 0.38"], "mean_size_of_C_Q_MHz": {"all": {"r²SCAN": 3.9, "LAK": 3.64, "HSE06": 4.07, "semicore r²SCAN": 3.9}, "the 60 with 3 metals": {"r²SCAN": 4.9, "LAK": 4.55, "HSE06": 5.12, "semicore r²SCAN": 4.9}, "the 48 with 4 metals": {"r²SCAN": 2.65, "LAK": 2.5, "HSE06": 2.76, "semicore r²SCAN": 2.64}}}, "run_times": ["r²SCAN ground state, with core levels and field gradients, in VASP (180 atoms): 1,201 s on 16 vCPUs (AMD EPYC).", "LAK ground state, with core levels and field gradients, in VASP (180 atoms): 1,575 s on 16 vCPUs (AMD EPYC).", "HSE06 ground state, with core levels and field gradients, in VASP (180 atoms): 3,076 s on 16 vCPUs (Intel Xeon).", "semicore r²SCAN ground state, with core levels and field gradients, in VASP (180 atoms): 3,609 s on 16 vCPUs (AMD EPYC)."]}